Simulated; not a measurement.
{"formula": "CuTe3", "space_group": "R-3m", "property": "relaxed structure and formation energy", "method": {"name": "r²SCAN+rVV10", "program": "dft"}, "notes": ["A learned potential took the relaxation's first steps, and DFT finished it. No distortion of lower symmetry was looked for, except any that an order of spins or orbitals brings, so the crystal may be unstable against one.", "The values with spin–orbit coupling rest on a further run, with no atom moved. All the others leave it out.", "The hull is built from a list of measured and predicted phases of these elements, in the same method. Most of those were relaxed by a learned potential and then loosely by DFT, which in a few left the potential's cell as it was.", "In our tests the cohesive energies of 22 transition metals missed by 0.4 eV per atom on average, and a compound carries its elements' errors in proportion.", "The states at the Fermi level are averaged over about 0.1 eV.", "A label such as Te1 counts that element's sites, in the structure's order.", "The formation energy is relative to fcc Cu and trigonal Te."], "structure": {"cell": {"a": 4.014, "c": 21.535}, "sites": [["Cu", "3a", 0, 0, 0], ["Te", "3b", 0, 0, 0.5], ["Te", "6c", 0, 0, 0.2684]], "relaxed_in": "r²SCAN+rVV10", "before_relaxation": {"source": "a calculated one from the Alexandria database", "space_group": "R-3m", "cell": {"a": 4.098, "c": 21.285}, "sites": [["Cu", "3a", 0, 0, 0], ["Te", "3b", 0, 0, 0.5], ["Te", "6c", 0, 0, 0.2682]]}}, "values": {"formation_energy_eV_per_atom": 0.053, "energy_above_hull_meV_per_atom": 87, "cohesive_energy_eV_per_atom": 2.86, "band_gap_eV": 0.0, "states_at_fermi_level_per_eV_per_atom": 0.49, "unenhanced_sommerfeld_coefficient_mJ_per_K2_per_mol_of_atoms": 1.16, "density_g_per_cm3": 7.4, "volume_Å3_per_atom": 25.04, "magnetic_order": "none", "formation_energy_with_spin_orbit_eV_per_atom": 0.052, "band_gap_with_spin_orbit_eV": 0.0, "states_at_fermi_level_with_spin_orbit_per_eV_per_atom": 0.52, "dimensions_of_bonding": 3, "is_polar": false, "nearest_neighbours_Å": {"Cu–Te": 2.71, "Te–Te": 3.19}, "neighbours": {"Cu": "6 Te at 2.71 Å [CuTe₆ octahedron, angles 84 to 96°]", "Te1": "6 Te at 3.19 Å", "Te2": "3 Cu at 2.71 Å and 3 Te at 3.19 Å"}, "lowest_mixture_of_other_formulas": [{"formula": "CuTe", "space_group": "Pmmn", "share_of_atoms": 0.5, "formation_energy_eV_per_atom": -0.069, "structure_is_from": "the Materials Project"}, {"formula": "Te", "share_of_atoms": 0.5}], "energy_above_that_mixture_meV_per_atom": 87}, "notes_on_the_results": {"notes": ["Through its 6 Te, Cu shares edges with 6 Cu.", "Another structure of this formula, one built by analogy in space group R3m, lies 44 meV per atom above the crystal.", "No lower state came from starting with parallel or opposed spins."], "on_the_method": {"known_error": "On compounds with a large volume per atom in our tests, it missed measured formation enthalpies by 0.06 eV per atom and volumes by 1.7% on average. Its competing phases and elements may have used any of our builds. Put on one zero, their energies agreed within 0.13 meV per atom in nine of ten, but about one magnetic run in fifty ended in another state."}}, "run_times": {"relaxation_and_ground_state": ["The learned potential PET-MAD, first guess at the structure, which DFT may not use (4 atoms): 15 s on 4 vCPUs (AMD EPYC).", "r²SCAN+rVV10 single point, 6 runs: from 6 s (4 atoms, 108 k-points, spin-polarised) to 13 s (8 atoms, 196 k-points, spin-polarised, light settings) on 4 vCPUs, summing to 50 s.", "r²SCAN+rVV10 single point, 2 runs (8 atoms, 196 k-points, spin-polarised, light settings): 7 to 10 s each on 16 vCPUs (AMD EPYC).", "r²SCAN+rVV10 relaxation (4 atoms, 400 k-points, 6 steps): 12 s on 4 vCPUs (AMD EPYC).", "r²SCAN+rVV10 relaxation (4 atoms, 2,646 k-points, 5 steps): 14 s on 16 vCPUs (AMD EPYC).", "r²SCAN+rVV10 single point with band energies (4 atoms, 500 k-points, bands at 213 k-points): 9 s on 4 vCPUs (AMD EPYC).", "r²SCAN+rVV10 single point with density of states (4 atoms, 1,372 k-points): 16 s on 4 vCPUs (AMD EPYC).", "r²SCAN+rVV10+SOC single point with density of states (4 atoms, 1,372 k-points): 14 s on 16 vCPUs (AMD EPYC).", "Together these used 19 vCPU-minutes."]}}